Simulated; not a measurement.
{"formula": "Ni3Mo2O8(TeO3)", "space_group": "C2/m", "property": "effective masses", "method": {"name": "r²SCAN+U without spin–orbit coupling or phonons, as the bare bands' conductivity masses, averaged over each edge's carriers at 300 K", "program": "The DFT code and BoltzTraP2 26.3.1"}, "notes": ["A carrier's mass is the harmonic mean over directions.", "The distance to the next band is the least at one k-point, among the states within 0.1 eV of the edge.", "The moments are held in their order, which a real crystal may have lost at 300 K. Another order, even of nearly the same energy, can halve or double a heavy mass.", "Values are capped at 50 mₑ. A heavier mass is only rough, and the interpolation's noise can make it far too light.", "These masses can depend strongly on the U, and with the same U two codes differed by a quarter in one of our tests. Real carriers in such a crystal may hop as small polarons, which are left out.", "The remaining notes are on the crystal's structure and ground state.", "In our tests on oxides of divalent Mn or Ni, the gap in r²SCAN with a U was mostly too narrow, by up to 1.8 eV.", "r²SCAN+U can choose the wrong magnetic order, or give one to a crystal that really has none."], "caution": "Some of these results are doubtful; see the notes after them.", "structure": {"cell": {"a": 9.581, "b": 8.772, "c": 10.097, "beta": 103.41}, "sites": [["Ni", "4i", 0.2391, 0, 0.8901], ["Ni", "8j", 0.2379, 0.1755, 0.6322], ["Mo", "4g", 0, 0.2856, 0], ["Mo", "4i", 0.4667, 0, 0.2628], ["Te", "4i", 0.0841, 0, 0.3154], ["O", "4i", 0.1191, 0, 0.692], ["O", "4i", 0.3682, 0, 0.6052], ["O", "4i", 0.3943, 0, 0.0642], ["O", "8j", 0.1157, 0.1633, 0.9429], ["O", "8j", 0.1195, 0.3461, 0.1698], ["O", "8j", 0.1269, 0.3436, 0.6969], ["O", "8j", 0.1349, 0.1657, 0.4325]], "relaxed_in": "r²SCAN+U (U = 2.4 eV on Ni and 2.7 eV on Mo)", "starting_structure": "a measured one from the Crystallography Open Database"}, "values": {"electron_mass_mₑ": 15, "electron_masses_by_direction_mₑ": {"along b": 5.4, "at 2° from a": "over 50", "at 2° from the normal to the ab plane": "over 50"}, "electron_density_of_states_mass_mₑ": 11, "effective_density_of_conduction_states_at_300_K_per_cm3": 9.7e+20, "distance_to_the_next_conduction_band_of_its_spin_eV": 0.01, "hole_mass_mₑ": 6.1, "hole_masses_by_direction_mₑ": {"at 14° from the normal to the ab plane": 2.6, "along b": 9.4, "at 14° from a": "over 50"}, "hole_density_of_states_mass_mₑ": 6.3, "effective_density_of_valence_states_at_300_K_per_cm3": 4e+20, "distance_to_the_next_valence_band_of_its_spin_eV": 0.03}, "ground_state": {"method": "r²SCAN+U", "program": "dft", "energy_above_hull_meV_per_atom": 0, "magnetic_order": "antiferromagnetic"}, "notes_on_the_results": {"notes": ["Electrons: 5.42 mₑ along b, 130 at 2° from a and 200 at 2° from the normal to the ab plane, with a harmonic mean of 15.2. Their density-of-states mass, with all bands and valleys, is 11.5 mₑ. At the edge's own wavevector, the next band of its spin lies 0.12 eV higher. Among the states within 0.1 eV of the edge, that vertical distance falls to about 0.01 eV.", "Holes: 2.63 mₑ at 14° from the normal to the ab plane, 9.42 along b and 220 at 14° from a, with a harmonic mean of 6.11. Their density-of-states mass, with all bands and valleys, is 6.28 mₑ. At the edge's own wavevector, the next band of its spin lies 0.16 eV lower. Among the states within 0.1 eV of the edge, that vertical distance falls to about 0.03 eV.", "The magnetic cell is twice as large as the crystal's primitive cell. That folds the bands, so the next band can be the same one, brought from another wavevector."], "on_the_method": {"known_error": "We have no test on magnets or on bands as narrow as its electrons' and holes', whose masses depend strongly on the functional and the U, and whose real carriers often hop as small polarons."}}, "run_times": {"this_property": ["r²SCAN+U single point with band energies, 9 runs (68 atoms, 60 k-points, spin-polarised): from 96 s (bands at 24 k-points) to 3.9 min (bands at 108 k-points) on 16 vCPUs (AMD EPYC), summing to 30 min.", "BoltzTraP2, band interpolation and Boltzmann transport (68 atoms, 44 bands, 170 irreducible k-points): 8 s on 4 vCPUs (AMD EPYC).", "Together these used 8.0 vCPU-hours."]}}